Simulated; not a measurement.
{"formula": "BaBiO3", "space_group": "P2_1/c", "property": "surface energy and band edges", "of": {"face": "(1 0 -1)", "termination": "half a plane of O, with O at 0.14 Å beneath it as cut"}, "method": {"name": "r²SCAN on a slab, with HSE06 for the band edges that are marked so", "program": "dft", "known_error": "In our tests on ten faces, ionisation energies were on average 0.4 eV off in HSE06 and 0.8 in r²SCAN, and up to 1.1 and 1.7 too low (MgO), and seven faces' affinities 0.3 and 0.4 eV off on average, and up to 0.9 and 1.2; the surface energy is untested."}, "notes": ["The cut leaves half of one plane on each side, and a face that ends in a whole plane can have very different values.", "The slab is bare and stoichiometric. A learned potential (PET-OMat) chose its cut and starting positions, from which r²SCAN relaxed it, with its middle held. A reconstruction may have been missed."], "caution": "Some of these results are doubtful; see the notes after them.", "values": {"surface_energy_J_per_m2": 0.72, "ionisation_energy_eV": 4.56, "electron_affinity_eV": 4.26, "ionisation_energy_hse06_eV": 4.8, "electron_affinity_hse06_eV": 4.1, "gap_at_face_eV": 0.31, "tensile_surface_stress_averaged_over_directions_N_per_m": 0.2, "outer_atoms_move_out_from_slab_middle_A": {"O": -0.56}}, "structure": {"cell": {"a": 6.2, "b": 6.154, "c": 10.645, "beta": 125.31}, "sites": [["Ba", "4e", 0.243, 0.0103, 0.7491], ["Bi", "2a", 0, 0, 0], ["Bi", "2d", 0.5, 0, 0.5], ["O", "4e", 0.1871, 0.2455, 0.461], ["O", "4e", 0.2127, 0.7295, 0.4616], ["O", "4e", 0.3103, 0.0071, 0.2395]], "relaxed_in": "r²SCAN", "starting_structure": "a measured one from the Crystallography Open Database", "slab": {"atoms": 60, "thickness_A": 18.6, "surface_cell": {"a": 6.15, "b": 8.69, "gamma": 90.0}}}, "ground_state": {"method": "r²SCAN", "program": "dft", "energy_above_hull_meV_per_atom": 0, "magnetic_order": "none"}, "notes_on_the_results": {"notes": ["The cut breaks 11.2 Ba–O (2.70 to 2.89 Å) and 7.5 Bi–O (2.13 to 2.30 Å) bonds per nm², besides 11.2 Ba–O (3.42 to 3.50 Å) contacts, for the two new faces together.", "The values leave out spin–orbit coupling, which takes the crystal's gap from 0.31 to 0.23 eV, and can move both band edges.", "Another cut of this face, which the learned potential puts about as low or lower, wasn't calculated to the end or failed a check.", "The remaining notes are on the crystal's structure and ground state.", "In r²SCAN, a gap as narrow as this crystal's is often half the real one, or less."]}, "run_times": {"this_property": ["The learned potential PET-OMat, first guess at the structure, which DFT may not use (20 atoms): 18 s on 4 vCPUs (AMD EPYC).", "The learned potential PET-OMat, screening and relaxations of candidate slabs, 3 runs (at most 128 atoms): from 69 s (1 face) to 12 min (14 faces) on 16 vCPUs, summing to 15 min.", "r²SCAN relaxation in a fixed cell, 8 runs (cell with vacuum): from 60 s (40 atoms, 16 k-points, 8 steps) to 3.6 min (60 atoms, 36 k-points, 7 steps) on 16 vCPUs, summing to 14 min.", "r²SCAN single point, 14 runs: from 9 s (20 atoms, 100 k-points) to 3.3 min (60 atoms, 81 k-points, cell with vacuum) on 16 vCPUs (AMD EPYC), summing to 15 min.", "r²SCAN single point (40 atoms, 6 k-points, cell with vacuum): 40 s on 4 vCPUs (AMD EPYC).", "r²SCAN single point with band energies, 2 runs (cell with vacuum): 1.9 min (60 atoms, 20 k-points, bands at 16 k-points) and 2.8 min (120 atoms, 12 k-points, bands at 17 k-points) on 16 vCPUs.", "r²SCAN single point with band energies, 2 runs (20 atoms, bands at 1 k-point): 16 s (48 k-points) and 21 s (75 k-points) on 4 vCPUs (AMD EPYC).", "HSE06 single point with band energies (20 atoms, 48 k-points, bands at 7 k-points): 49 s on 16 vCPUs (AMD EPYC).", "HSE06 single point (80 atoms, 4 k-points, cell with vacuum): 2.6 h on 32 vCPUs (AMD EPYC).", "HSE06 single point, 2 runs (40 atoms, cell with vacuum): 23 min (6 k-points) and 36 min (16 k-points) on 16 vCPUs (AMD EPYC).", "Together these used 111 vCPU-hours.", "These runs were for 4 cuts of its faces together."]}}